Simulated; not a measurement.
{"formula": "SrCoO3", "space_group": "Cmc2_1", "property": "band gap", "method": {"name": "HSE06, without phonons or spin–orbit coupling", "program": "dft", "known_error": "In our tests HSE06 and r²SCAN disagreed on which magnets are half-metals, as on Co₂MnSi and Co₂FeSi, and we have no test of one spin's gap against measurement."}, "notes": ["HSE06 exaggerates a metal's splitting of the spins, and can make a half-metal of one that really has no such gap, or no moments.", "The calculation keeps the crystal's symmetry, so it could miss a gap that needs orbitals or charges to order, or atoms to pair.", "The remaining notes are on the crystal's structure and ground state.", "A real form can lie above another if it is made at high pressure or temperature. DFT can also misrank two forms, as r²SCAN puts rutile above anatase, and hcp Co above bcc.", "r²SCAN+U can choose the wrong magnetic order, or give one to a crystal that really has none.", "With a U, an order of the d orbitals can distort a crystal far more than it really does."], "caution": "The crystal's structure or ground state is in some doubt; see the notes after the results.", "structure": {"cell": {"a": 7.646, "b": 10.923, "c": 5.463}, "sites": [["Sr", "8b", 0.2455, 0.1255, 0], ["Co", "4a", 0, 0.1246, 0.4972], ["Co", "4a", 0, 0.3752, 0.001], ["O", "4a", 0, 0.0038, 0.7591], ["O", "4a", 0, 0.2518, 0.2488], ["O", "4a", 0, 0.2621, 0.7645], ["O", "4a", 0, 0.496, 0.2242], ["O", "8b", 0.2333, 0.1268, 0.5047]], "relaxed_in": "r²SCAN+U (U = 2.3 eV on Co)", "starting_structure": "a calculated one from the Materials Project"}, "values": {"band_gap_eV": 0.0, "gap_of_one_spin_eV": 2.0, "sizes_of_the_largest_moments_within_atomic_spheres_μB": {"Co": 2.58, "O": 0.19}}, "measured": ["Measured on SrCoO3 (cubic perovskite, Pm-3m): ordered moment 2.5 μB (single crystal, for Co, high-pressure synthesis).", "Measured on SrCoO3 (cubic perovskite, Pm-3m): ordered moment 2.1 μB (polycrystal, for Co, electrochemical synthesis)."], "ground_state": {"method": "r²SCAN+U", "program": "dft", "energy_above_hull_meV_per_atom": 56, "band_gap_eV": 0.0, "magnetic_order": "ferromagnetic"}, "notes_on_the_results": {"notes": ["It is a half-metal in HSE06: the minority spin has a gap of 2.00 eV, with the Fermi level about 0.7 eV above the gap's lower edge.", "In r²SCAN+U it is a half-metal too.", "The remaining notes are on the crystal's structure and ground state.", "The crystal's relaxation began in space group Amm2 with 20 atoms in the primitive cell, and didn't keep that symmetry.", "Another structure of this formula, one built by analogy with a form of BaSr₃Co₄O₁₂, in space group Pnma, lies 53 meV per atom below the crystal.", "The crystal comes out as a metal with its U, which suits insulators: a U favours moments, and an order of charges or orbitals that would open a gap can be missed."]}, "run_times": {"this_property": ["HSE06 single point with band energies, 2 runs (20 atoms, 64 k-points, bands at 9 k-points, spin-polarised): 92 s to 4.6 min each on 16 vCPUs.", "PBEsol+U single point, 7 runs (20 atoms, 3×3×3 k-mesh, spin-polarised): 24 to 45 s each on 4 vCPUs (Intel Xeon), summing to 4.0 min.", "PBEsol+U search for the lowest filling of the orbitals (20 atoms, 3×3×3 k-mesh, spin-polarised, light settings): 9.5 min on 4 vCPUs (Intel Xeon).", "Together these used 2.5 vCPU-hours."]}}